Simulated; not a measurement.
{"formula": "NiP4O11", "space_group": "P-1", "property": "electric field gradients and quadrupole couplings", "method": {"name": "r²SCAN+U (U = 2.4 eV on Ni)", "program": "our DFT code", "known_error": "In our tests on 74 crystals, none a known magnet or with a U, 83 quadrupole couplings lay typically 10% from the measured ones, but small ones can be far off, and in four salts with nearly degenerate d orbitals Fe's Mössbauer splittings were mostly 1.6 to 3 times too large."}, "notes": ["The gradients are for atoms at rest. Vzz is the tensor's principal value of largest size. A coupling is the size of eQVzz/h, for the isotope's tabulated quadrupole moment Q (Stone, IAEA, INDC(NDS)-0833, 2021). A site's number counts its element's sites in the structure's order.", "The gradients are those of the magnetic state, whose order, uneven filling of the orbitals or slight distortion can give a site a gradient or an asymmetry that the structure's symmetry forbids. Where it makes a site's atoms differ, the largest is given. An NQR line leaves out the hyperfine field of that order, which would split it.", "The remaining notes are on the crystal's structure and ground state.", "A real form can lie above another if it is made at high pressure or temperature. DFT can also misrank two forms, as r²SCAN puts rutile above anatase, and hcp Co above bcc.", "In our tests on oxides of divalent Mn or Ni, the gap in r²SCAN with a U was mostly too narrow, by up to 1.8 eV.", "r²SCAN+U can choose the wrong magnetic order, or give one to a crystal that really has none."], "caution": "Some of these results are doubtful; see the notes after them.", "structure": {"cell": {"a": 9.082, "b": 9.118, "c": 10.604, "alpha": 108.9, "beta": 108.04, "gamma": 91.09}, "sites": [["Ni", "2i", 0.2296, 0.2716, 0.0037], ["Ni", "2i", 0.256, 0.7823, 0.5182], ["P", "2i", 0.0902, 0.9011, 0.257], ["P", "2i", 0.0919, 0.2272, 0.4136], ["P", "2i", 0.0915, 0.4502, 0.2548], ["P", "2i", 0.2399, 0.5725, 0.8892], ["P", "2i", 0.2618, 0.917, 0.0553], ["P", "2i", 0.4139, 0.1088, 0.786], ["P", "2i", 0.435, 0.2498, 0.573], ["P", "2i", 0.442, 0.5915, 0.7268], ["O", "2i", 0.031, 0.7597, 0.5238], ["O", "2i", 0.0607, 0.2008, 0.8103], ["O", "2i", 0.0685, 0.0839, 0.2754], ["O", "2i", 0.0817, 0.3352, 0.1159], ["O", "2i", 0.0878, 0.5203, 0.7557], ["O", "2i", 0.1316, 0.3692, 0.3745], ["O", "2i", 0.1779, 0.8617, 0.1416], ["O", "2i", 0.1953, 0.6, 0.3236], ["O", "2i", 0.1955, 0.0353, 0.9974], ["O", "2i", 0.2023, 0.9099, 0.3945], ["O", "2i", 0.2451, 0.5102, 0.0012], ["O", "2i", 0.2509, 0.2237, 0.5286], ["O", "2i", 0.2617, 0.7584, 0.9354], ["O", "2i", 0.2898, 0.9808, 0.6873], ["O", "2i", 0.313, 0.6476, 0.6381], ["O", "2i", 0.3723, 0.5245, 0.8248], ["O", "2i", 0.3907, 0.2337, 0.9053], ["O", "2i", 0.4059, 0.312, 0.1877], ["O", "2i", 0.436, 0.9707, 0.1513], ["O", "2i", 0.479, 0.4301, 0.6293], ["O", "2i", 0.4886, 0.1955, 0.7029], ["O", "2i", 0.4976, 0.8236, 0.5375]], "relaxed_in": "r²SCAN+U (U = 2.4 eV on Ni)", "starting_structure": "a measured one from the Crystallography Open Database"}, "values": {"sites": {"Ni1": {"Vzz_1e21_V_per_m2": 5.8, "asymmetry": 0.02, "isotope": "61Ni", "quadrupole_coupling_size_MHz": 22.7, "highest_NQR_line_MHz": 11.4}, "Ni2": {"Vzz_1e21_V_per_m2": 4.27, "asymmetry": 0.88, "isotope": "61Ni", "quadrupole_coupling_size_MHz": 16.7, "highest_NQR_line_MHz": 9.37}, "P1": {"Vzz_1e21_V_per_m2": -9.93, "asymmetry": 0.4}, "P2": {"Vzz_1e21_V_per_m2": -6.55, "asymmetry": 0.38}, "P3": {"Vzz_1e21_V_per_m2": -9.84, "asymmetry": 0.38}, "P4": {"Vzz_1e21_V_per_m2": -6.47, "asymmetry": 0.5}, "P5": {"Vzz_1e21_V_per_m2": -6.65, "asymmetry": 0.3}, "P6": {"Vzz_1e21_V_per_m2": -9.65, "asymmetry": 0.4}, "P7": {"Vzz_1e21_V_per_m2": -6.64, "asymmetry": 0.45}, "P8": {"Vzz_1e21_V_per_m2": -9.34, "asymmetry": 0.48}, "O1": {"Vzz_1e21_V_per_m2": 9.34, "asymmetry": 0.07, "Vzz_axis": "towards a neighbouring P", "isotope": "17O", "quadrupole_coupling_size_MHz": 5.78, "highest_NQR_line_MHz": 1.73}, "O2": {"Vzz_1e21_V_per_m2": 9.27, "asymmetry": 0.14, "Vzz_axis": "towards a neighbouring P", "isotope": "17O", "quadrupole_coupling_size_MHz": 5.74, "highest_NQR_line_MHz": 1.71}, "O3": {"Vzz_1e21_V_per_m2": 13.6, "asymmetry": 0.41, "Vzz_axis": "at 22° to its shortest bond (to P)", "isotope": "17O", "quadrupole_coupling_size_MHz": 8.41, "highest_NQR_line_MHz": 2.45}, "O4": {"Vzz_1e21_V_per_m2": 9.23, "asymmetry": 0.13, "Vzz_axis": "towards a neighbouring P", "isotope": "17O", "quadrupole_coupling_size_MHz": 5.71, "highest_NQR_line_MHz": 1.71}, "O5": {"Vzz_1e21_V_per_m2": 13.7, "asymmetry": 0.4, "Vzz_axis": "at 23° to its shortest bond (to P)", "isotope": "17O", "quadrupole_coupling_size_MHz": 8.49, "highest_NQR_line_MHz": 2.47}, "O6": {"Vzz_1e21_V_per_m2": 14.6, "asymmetry": 0.23, "Vzz_axis": "at 17° to its shortest bond (to P)", "isotope": "17O", "quadrupole_coupling_size_MHz": 9.01, "highest_NQR_line_MHz": 2.68}, "O7": {"Vzz_1e21_V_per_m2": 15.0, "asymmetry": 0.23, "Vzz_axis": "at 15° to its shortest bond (to P)", "isotope": "17O", "quadrupole_coupling_size_MHz": 9.31, "highest_NQR_line_MHz": 2.77}, "O8": {"Vzz_1e21_V_per_m2": 9.13, "asymmetry": 0.16, "Vzz_axis": "towards a neighbouring P", "isotope": "17O", "quadrupole_coupling_size_MHz": 5.65, "highest_NQR_line_MHz": 1.69}, "O9": {"Vzz_1e21_V_per_m2": 9.16, "asymmetry": 0.04, "Vzz_axis": "towards a neighbouring P", "isotope": "17O", "quadrupole_coupling_size_MHz": 5.67, "highest_NQR_line_MHz": 1.7}, "O10": {"Vzz_1e21_V_per_m2": 9.4, "asymmetry": 0.11, "Vzz_axis": "towards a neighbouring P", "isotope": "17O", "quadrupole_coupling_size_MHz": 5.82, "highest_NQR_line_MHz": 1.74}, "O11": {"Vzz_1e21_V_per_m2": 8.74, "asymmetry": 0.23, "Vzz_axis": "towards a neighbouring P", "isotope": "17O", "quadrupole_coupling_size_MHz": 5.41, "highest_NQR_line_MHz": 1.61}, "O12": {"Vzz_1e21_V_per_m2": 15.1, "asymmetry": 0.24, "Vzz_axis": "at 17° to its shortest bond (to P)", "isotope": "17O", "quadrupole_coupling_size_MHz": 9.35, "highest_NQR_line_MHz": 2.78}, "O13": {"Vzz_1e21_V_per_m2": 15.2, "asymmetry": 0.22, "Vzz_axis": "at 19° to its shortest bond (to P)", "isotope": "17O", "quadrupole_coupling_size_MHz": 9.38, "highest_NQR_line_MHz": 2.79}, "O14": {"Vzz_1e21_V_per_m2": 8.98, "asymmetry": 0.04, "Vzz_axis": "towards a neighbouring P", "isotope": "17O", "quadrupole_coupling_size_MHz": 5.56, "highest_NQR_line_MHz": 1.67}, "O15": {"Vzz_1e21_V_per_m2": 9.37, "asymmetry": 0.14, "Vzz_axis": "towards a neighbouring P", "isotope": "17O", "quadrupole_coupling_size_MHz": 5.8, "highest_NQR_line_MHz": 1.73}, "O16": {"Vzz_1e21_V_per_m2": 13.8, "asymmetry": 0.39, "Vzz_axis": "at 22° to its shortest bond (to P)", "isotope": "17O", "quadrupole_coupling_size_MHz": 8.56, "highest_NQR_line_MHz": 2.5}, "O17": {"Vzz_1e21_V_per_m2": 9.04, "asymmetry": 0.16, "Vzz_axis": "towards a neighbouring P", "isotope": "17O", "quadrupole_coupling_size_MHz": 5.6, "highest_NQR_line_MHz": 1.67}, "O18": {"Vzz_1e21_V_per_m2": 9.18, "asymmetry": 0.23, "Vzz_axis": "towards a neighbouring P", "isotope": "17O", "quadrupole_coupling_size_MHz": 5.68, "highest_NQR_line_MHz": 1.69}, "O19": {"Vzz_1e21_V_per_m2": 14.0, "asymmetry": 0.29, "Vzz_axis": "at 20° to its shortest bond (to P)", "isotope": "17O", "quadrupole_coupling_size_MHz": 8.67, "highest_NQR_line_MHz": 2.56}, "O20": {"Vzz_1e21_V_per_m2": 14.5, "asymmetry": 0.25, "Vzz_axis": "at 17° to its shortest bond (to P)", "isotope": "17O", "quadrupole_coupling_size_MHz": 8.98, "highest_NQR_line_MHz": 2.66}, "O21": {"Vzz_1e21_V_per_m2": 14.5, "asymmetry": 0.35, "Vzz_axis": "at 19° to its shortest bond (to P)", "isotope": "17O", "quadrupole_coupling_size_MHz": 8.97, "highest_NQR_line_MHz": 2.63}, "O22": {"Vzz_1e21_V_per_m2": 8.39, "asymmetry": 0.42, "Vzz_axis": "towards a neighbouring P", "isotope": "17O", "quadrupole_coupling_size_MHz": 5.19, "highest_NQR_line_MHz": 1.51}}}, "ground_state": {"method": "r²SCAN+U", "program": "our DFT code", "energy_above_hull_meV_per_atom": 6, "magnetic_order": "ferromagnetic", "kind_of_order_is_decided_in_this_method": false}, "notes_on_the_results": {"notes": ["By Löwdin's projections, O12's p orbital along the axis of Vzz holds 1.47 electrons, and the two across it 1.82 each on average; O13's p orbital along the axis of Vzz holds 1.47 electrons, and the two across it 1.82 each on average; O7's p orbital along the axis of Vzz holds 1.48 electrons, and the two across it 1.82 each on average. These counts move charge from anions to cations, so they compare only between sites with like neighbours, and to about 0.03 electron. In our tests such counts followed large changes of a gradient, but not always those of about 10%.", "The gradient at Ni1 and Ni2 is less sure than the known error says. In our repeats of gradients over 0.3 × 10²¹ V/m² that passed our other checks, our DFT code's and VASP's sizes differed by over a quarter at 17 of 48 sites of Ni and 12 of 44 of Ir, against 4% of all others.", "Where the asymmetry is near 1, Vzz's sign and axis say little.", "The remaining notes are on the crystal's structure and ground state.", "The crystal lies 6 meV per atom above another structure of this formula, a measured one (COD 2003539) in space group P2_1/c.", "The magnetic order is undecided, since the lowest states are too close to rank with confidence."]}, "run_times": {"this_property": ["Our DFT code, r²SCAN+U single point with electric field gradients (64 atoms, 4×4×4 k-mesh, spin-polarised): 5.0 min on 16 vCPUs (AMD EPYC).", "Our DFT code, r²SCAN+U single point (64 atoms, 4×4×4 k-mesh, spin-polarised): 9.2 min on 16 vCPUs (AMD EPYC).", "Together these used 3.8 vCPU-hours."]}}